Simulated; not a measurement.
{"formula": "SrZr(PO4)2", "space_group": "P-3m1", "property": "orbital make-up of the electronic states", "method": {"name": "r²SCAN, with Löwdin's projections of the states", "program": "our DFT code", "known_error": "In our tests on 61 crystals, our DFT code and VASP agreed within 0.05 eV on a centre and 1 point on a share nine times in ten, but another choice of orbitals often changes a share by 10 to 60% of itself, and typically moves a centre by 0.1 eV, or by 0.3 for an early metal's d and 0.7 for a metal's p."}, "notes": ["Our DFT code projects the states on free atoms' orbitals, made orthogonal by Löwdin's method, and our own script averages over energy, so counts and shares are approximate.", "A shell's centre is the mean energy of the middle 80% of its filled states, over all its element's atoms, and its marks are the means around their 10% and 90% points. Its count includes its share of the bonds, so a formally empty shell has one too.", "What a shell has below the lowest energy that is counted, as in the 2s bands of N, O and F, is left out, so its count can be short.", "Energies are from the valence-band top, and states are counted down to −12 eV. A shell may have gaps between its marks, so its centre is a mean and needn't be a level. Weight in a distant band can pull a mark far out, and the centre too.", "The shares of the highest filled and the lowest empty state are means over any states that are degenerate with them. Those within 0.3 eV can differ, since a flatter band nearby can outweigh that state.", "The rest of the states lies in shells that aren't named, such as most elements' outer s, or in no orbital, as between the atoms. Most metals' empty p shells aren't projected on, so their neighbours' counts and shares take in part of that weight.", "The empty d shell of Sr is projected on for the shares, and not for the counts.", "The d shell of Sr is wide enough to take in part of the neighbours' states, so its weight in the filled states can be too high.", "The remaining notes are on the crystal's structure and ground state.", "The gap in r²SCAN is typically 20 to 30% too narrow, by our tests."], "values": {"filled_shells": {"Zr 4d": {"electrons_per_atom": 1.7, "centre_eV": -4.4, "lower_mark_eV": -7.9, "upper_mark_eV": -1.5}, "P 3p": {"electrons_per_atom": 1.0, "centre_eV": -4.97, "lower_mark_eV": -6.5, "upper_mark_eV": -2.2}, "O 2p": {"electrons_per_atom": 5.0, "centre_eV": -2.71, "lower_mark_eV": -6.3, "upper_mark_eV": -0.4}}, "shares_within_0.3_eV_of_the_valence_band_top_percent": {"O 2p": 96, "Sr 4d": 1, "P 3p": 1, "Zr 4d": 1, "the rest": 2}, "shares_within_0.3_eV_of_the_conduction_band_bottom_percent": {"Zr 4d": 75, "O 2p": 7, "P 3p": 6, "Sr 4d": 2, "the rest": 10}, "shares_of_the_highest_filled_state_percent": {"O 2p": 98, "P 3p": 1, "the rest": 2}, "shares_of_the_lowest_empty_state_percent": {"Zr 4d": 73, "P 3p": 7, "O 2p": 4, "Sr 4d": 4, "the rest": 12}}, "structure": {"cell": {"a": 5.246, "c": 7.074}, "sites": [["Sr", "1a", 0, 0, 0], ["Zr", "1b", 0, 0, 0.5], ["P", "2d", "1/3", "2/3", 0.2337], ["O", "2d", "1/3", "2/3", 0.0218], ["O", "6i", 0.1748, 0.8252, 0.3134]], "relaxed_in": "r²SCAN", "starting_structure": "a calculated one from the Alexandria database"}, "ground_state": {"method": "r²SCAN", "program": "our DFT code", "energy_above_hull_meV_per_atom": 30, "magnetic_order": "none"}, "notes_on_the_results": {"notes": ["The remaining notes are on the crystal's structure and ground state.", "Another structure of this formula, one from the Materials Project in space group P-1, lies 25 meV per atom below the crystal."]}, "run_times": {"this_property": ["Our DFT code, r²SCAN single point with density of states, 2 runs (12 atoms, 144 k-points, 1,152-point k-mesh for the density of states): 9 to 11 s each on 16 vCPUs (AMD EPYC).", "Of these, the runs added for the analysis of the shells (methods run: r²SCAN) used 2.9 vCPU-minutes.", "Of these, the runs added for the analysis of the band edges (methods run: r²SCAN) used 2.4 vCPU-minutes.", "A calculation may also rest on runs that weren't added for it."]}}